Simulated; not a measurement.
{"formula": "LiTl2ScF6", "space_group": "Fm-3m", "property": "band gap", "method": {"name": "HSE06, without phonons or spin–orbit coupling, but for the values that name the coupling", "program": "dft", "known_error": "In our tests on ten halides of Tl or Pb, HSE06 without spin–orbit coupling missed the measured gap by 0.3 eV on average, either way."}, "notes": ["The change that spin–orbit coupling makes to the gap is from HSE06 made self-consistent with it.", "In our tests on five halides of Tl or Pb, HSE06's gap with the coupling was 0.4 to 1.0 eV narrower than the measured one."], "structure": {"cell": {"a": 8.334}, "sites": [["Li", "4a", 0, 0, 0], ["Tl", "8c", 0.25, 0.25, 0.25], ["Sc", "4b", 0.5, 0.5, 0.5], ["F", "24e", 0.2563, 0, 0]], "relaxed_in": "r²SCAN", "starting_structure": "a calculated one from the Alexandria database"}, "values": {"band_gap_eV": 5.52, "gap_type": "direct", "valence_top_at": "X", "conduction_bottom_at": "X", "least_direct_gap_eV": 5.52, "band_gap_with_spin_orbit_eV": 5.29, "least_direct_gap_with_spin_orbit_eV": 5.29}, "ground_state": {"method": "r²SCAN", "program": "dft", "energy_above_hull_meV_per_atom": 0, "band_gap_eV": 4.87, "band_gap_with_spin_orbit_eV": 4.62, "magnetic_order": "none"}, "run_times": {"this_property": ["HSE06 single point (10 atoms, 4×4×4 k-mesh): 10 s on 16 vCPUs (Intel Xeon).", "HSE06 single point with band energies (10 atoms, 3×3×3 k-mesh, bands at 1 k-point): 6 s on 16 vCPUs (Intel Xeon).", "HSE06+SOC single point with band energies (10 atoms, 3×3×3 k-mesh, bands at 1 k-point): 11 s on 16 vCPUs (AMD EPYC).", "Together these used 7.2 vCPU-minutes."]}}